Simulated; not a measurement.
{"formula": "MgCd2I6", "space_group": "C2/m", "property": "spin–orbit splittings at the band edges", "method": {"name": "r²SCAN with spin–orbit coupling", "program": "dft", "known_error": "In our tests on 11 semiconductors with no atom heavier than tellurium, r²SCAN's split-off energies were typically 5% under the measured ones (in Carrier and Wei, arXiv:cond-mat/0403409), while its gaps are usually too narrow, and its spin splittings have had only one test against measurement (Sakano et al., arXiv:1205.3005)."}, "notes": ["The bands, and so the gap, were made self-consistent with spin–orbit coupling, with no atom moved.", "The crystal has an inversion, which with time reversal keeps every level twofold, so no band's spins are split.", "Coordinates of k are in the reciprocal axes of the conventional cell.", "The remaining notes are on the crystal's structure and ground state.", "The gap of a halide in r²SCAN+rVV10 is typically 25 to 35% too narrow, by our tests.", "With spin–orbit coupling a gap in r²SCAN+rVV10 is usually too narrow, so it needn't be nearer the real one than the gap without."], "structure": {"cell": {"a": 18.419, "b": 4.216, "c": 8.462, "beta": 103.44}, "sites": [["Mg", "2a", 0, 0, 0], ["Cd", "4i", 0.3336, 0, 0.6674], ["I", "4i", 0.1637, 0, 0.0809], ["I", "4i", 0.1666, 0, 0.5828], ["I", "4i", 0.5008, 0, 0.7585]], "relaxed_in": "r²SCAN+rVV10", "starting_structure": "a calculated one from the Alexandria database"}, "values": {"r²SCAN_gap_without_the_coupling_eV": 2.64, "r²SCAN_gap_with_the_coupling_eV": 2.44, "valence_top_at": "near k = (0.83, 0, −0.42)", "conduction_bottom_at": "zone-boundary point k = (0.5, 0.5, 0)", "valence_spin_splitting_meV": 0, "valence_spin_splitting_coefficient_α_eV_Å": 0, "conduction_spin_splitting_meV": 0, "conduction_spin_splitting_coefficient_α_eV_Å": 0}, "ground_state": {"method": "r²SCAN+rVV10", "program": "dft", "energy_above_hull_meV_per_atom": 3, "magnetic_order": "none"}, "notes_on_the_results": {"notes": ["Without the coupling, neither edge is a threefold level that lies clear of the other bands, so no split-off energy is given."]}, "run_times": {"this_property": ["r²SCAN single point, 2 runs (9 atoms): 15 s (36 k-points) and 38 s (135 k-points) on 4 vCPUs (Intel Xeon).", "r²SCAN single point with band energies (9 atoms, 36 k-points, bands at 87 k-points): 12 s on 16 vCPUs (Intel Xeon).", "r²SCAN single point with band energies, 2 runs (9 atoms, 36 k-points): 20 s (bands at 30 k-points) and 34 s (bands at 59 k-points) on 4 vCPUs (Intel Xeon).", "r²SCAN+SOC single point with band energies (9 atoms, 36 k-points, with a search for the band edges over many further k-points): 25 s on 16 vCPUs (Intel Xeon).", "Together these used 17 vCPU-minutes."]}}